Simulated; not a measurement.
{"material": "amorphous Si₁₅Sb₉Te₇₆", "nominal_atomic_percent": {"Sb": 9.0, "Si": 15.0, "Te": 76.0}, "how_its_cells_were_made": "A learned potential (a NEP) cooled 6 melts of about 100 atoms (starting temperature 1200 K) at 0.7 K/ps, under 0.3 GPa, and another, PET-MAD, annealed them. VASP, in r²SCAN+rVV10 without spin, then relaxed each glass's atoms and volume at 0 K. The melts were cooled under a load, which was chosen to bring six trial glasses near their measured densities. So fast a quench leaves more disorder than a real glass has, and the composition may really crystallise or unmix.", "cell": "Number 2 of 6. One cell's values scatter about the glass's.", "atoms_in_the_cell": {"Sb": 10, "Si": 15, "Te": 77}, "structure": {"method": "A learned potential's quench, last relaxed in r²SCAN+rVV10 by our DFT code.", "cubic_cell_side_angstrom": 15.444, "positions_angstrom": {"Sb": [[3.63, 6.4, 10.05], [14.51, 8.89, 5.7], [12.2, 14.83, 4.41], [12.63, 12.35, 10.64], [8.4, 12.94, 0.72], [1.97, 12.95, 7.74], [12.56, 1.03, 7.86], [8.39, 0.55, 6.64], [9.59, 0.99, 14.36], [7.38, 5.98, 2.1]], "Si": [[2.43, 4.48, 7.18], [5.77, 13.94, 13.79], [15.34, 14.88, 10.09], [10.04, 3.16, 1.92], [2.54, 0.12, 14.72], [10.66, 8.93, 11.23], [0.34, 5.45, 7.8], [7.61, 9.98, 3.37], [5.55, 14.59, 7.91], [7.68, 6.57, 11.35], [5.36, 5.96, 13.61], [10.83, 8.64, 3.45], [1.83, 2.35, 1.94], [14.04, 9.67, 12.99], [10.85, 10.46, 4.9]], "Te": [[9.94, 12.55, 12.04], [0.11, 0.19, 14.02], [9.48, 10.43, 9.57], [14.77, 3.39, 8.96], [8.45, 3.71, 0.11], [6.73, 15.2, 0.31], [7.89, 13.67, 8.24], [3.2, 3.61, 9.41], [12.18, 2.13, 5.22], [4.81, 9.98, 0.46], [14.92, 2.17, 2.82], [5.82, 11.57, 2.47], [13.15, 8.97, 10.68], [2.99, 6.06, 12.85], [12.91, 4.81, 10.42], [4.91, 5.69, 0.63], [2.98, 0.11, 1.77], [11.73, 13.87, 7.02], [11.98, 9.85, 7.02], [0.86, 11.7, 4.54], [9.29, 9.4, 1.54], [6.71, 4.36, 12.09], [8.77, 0.2, 11.63], [3.76, 2.2, 13.92], [15.27, 7.2, 0.02], [1.14, 1.06, 11.54], [10.33, 4.6, 7.69], [12.27, 11.78, 3.26], [6.08, 1.62, 7.87], [6.73, 15.14, 4.32], [0.95, 7.22, 9.5], [5.84, 10.91, 7.7], [7.17, 7.37, 8.99], [10.34, 10.04, 13.46], [12.76, 8.54, 14.86], [14.12, 5.96, 2.55], [10.34, 6.28, 4.1], [3.0, 3.97, 3.47], [6.52, 3.77, 3.62], [4.3, 6.05, 6.64], [11.27, 2.65, 12.74], [1.22, 11.56, 1.86], [3.88, 13.85, 9.63], [2.42, 2.44, 5.7], [9.37, 15.0, 2.91], [6.99, 11.77, 13.8], [3.57, 7.91, 4.38], [0.43, 0.1, 7.71], [10.16, 2.18, 9.03], [10.83, 13.7, 14.6], [6.77, 7.87, 4.38], [6.39, 10.17, 10.38], [4.68, 13.68, 5.69], [13.96, 12.18, 13.12], [3.21, 9.92, 7.99], [12.9, 15.2, 10.82], [11.48, 1.13, 1.44], [7.6, 4.95, 7.62], [8.58, 11.48, 5.18], [14.66, 13.84, 1.31], [6.66, 8.09, 13.13], [13.37, 9.05, 2.95], [3.32, 13.39, 13.76], [15.27, 14.95, 3.77], [14.17, 5.41, 12.78], [2.61, 8.88, 1.76], [11.44, 5.35, 1.51], [3.54, 9.67, 10.73], [0.98, 6.87, 4.5], [1.77, 3.63, 15.2], [0.91, 8.9, 13.25], [10.18, 6.51, 11.72], [6.01, 15.43, 11.75], [0.45, 12.37, 10.14], [13.0, 3.58, 14.68], [13.66, 6.33, 6.7], [9.15, 3.11, 4.33]]}}, "density": {"method": "The volume that VASP's r²SCAN+rVV10 gave after the learned potential's quench.", "known_error": "It was about 4% under the measured density in 32 chalcogenide glasses and films.", "g_per_cm3": 5.17}, "thermal_conductivity": {"method": "Calculated by the harmonic theory of Allen and Feldman, in r²SCAN+rVV10 without spin, by our plane-wave PAW DFT code. That relaxed the cell's atoms again at its volume, to 0.003 eV/Å, and found its force constants by perturbation theory, at 300 eV and Γ. They were interpolated to 4×4×4 wavevectors. The long-ranged forces of the Born charges are left out in this cell, where the filled and empty levels at that k-point, which may be a defect's, lie within 0.5 eV, and the levels there are smeared by 0.05 eV. A mode's diffusivity sums its couplings to the others by the heat flux, and we gave that sum's delta function a Gaussian's standard deviation of 0.28 meV, which is four spacings of the lower half of the modes. The modes have Bose–Einstein statistics, and the structure is frozen at every temperature. Anharmonicity, the long free paths of sound waves, any electrons' heat and a film's interfaces are left out.", "known_error": "It usually reads low, and it failed its check on changes. For about 35 chalcogenide glasses and films at room temperature, it gave a median of about 0.75 of the measured value, and 0.6 to 1.15 for eight in ten. Most bulk selenides read about 0.7, as did Ge₂Sb₂Te₅, the best-measured film, while one laboratory's films and two Te-rich glasses mostly read high. It followed the changes among bulk Ge–Ga–Se glasses, but among like tellurides it did worse than assuming none. Other temperatures are unchecked, and many such glasses soften or crystallise below 600 K.", "at_300_k_w_per_m_k": 0.124, "along_x_y_and_z_at_300_k_w_per_m_k": [0.134, 0.126, 0.111], "by_temperature_w_per_m_k": {"100 K": 0.117, "150 K": 0.121, "200 K": 0.122, "250 K": 0.123, "300 K": 0.124, "400 K": 0.124, "500 K": 0.124, "600 K": 0.124}}, "run_times": ["r²SCAN+rVV10 relaxation, perturbation theory and Allen–Feldman sums in our DFT code (102 atoms): 3,495 s on 16 vCPUs (AMD EPYC)."]}